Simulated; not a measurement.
{"title": "Selective deposition: a molecule's loss from a full layer of PhCOOH [benzoic acid] on bare TiN(100), by heat", "notation": "A star marks what is bound to the surface. Where an atom or a bond is called the face's, it may be the layer's.", "scope": "Only a few sorts of loss were searched, and “the by-product” is whatever leaves the layer. The molecule's going back as it came isn't among them. What a scission leaves on the metal wasn't followed further. No other isomer of what leaves was searched.", "series": [{"series": "Selective deposition: a molecule's loss from a layer of PhCOOH [benzoic acid] on each surface, by heat", "what_changes": "the surface"}, {"series": "Selective deposition: a molecule's loss from a layer of each inhibitor on bare TiN(100), by heat", "what_changes": "the inhibitor"}], "method": {"slab": "The slab was cut from the bulk crystal, with 4 atomic layers. The lowest 2 are held at the bulk's places. Its pattern was then repeated in a wider cell. It carries a layer of C₇H₅O₂ from PhCOOH, held by O–Ti bonds (PhCOOH → C₇H₅O₂* + ½ H₂), with 10 in the cell, or 5.6 per nm². Learned potentials proposed that packing, and it's full by our own criterion. For each sort of loss up to three molecules were tried, from the half that the potential finds better held (or the nearest pairs, for a disulfide), and the easiest is given. A weaker one may go sooner, and the last ones later. For this record DFT relaxed all but the 80 held atoms of the slab's 300 (Ti₈₀C₇₀H₅₀N₈₀O₂₀), in a periodic cell of 13.36 by 13.36 Å at 90° (1.78 nm²) that is 30 Å high.", "dft": "Plane-wave PAW DFT, with a cutoff of 540 eV (around which the plane waves fade out), a 2×2 mesh of k-points shifted from Γ by 0.5 and 0.5 of a step, Gaussian smearing of 0.2 eV and a dipole correction. Structures were converged on r²SCAN+rVV10's own forces, to 0.03 eV/Å unless a doubt says otherwise, by our optimiser, in which a learned potential only chooses the next point. Each energy is then a single point with a search for lower electronic states, magnetic ones included. The values in optB88-vdW, rev-vdW-DF2 and RPBE are such single points on r²SCAN+rVV10's structures, and not those methods' own minima or saddles. RPBE has no dispersion term, so can put a state that dispersion binds, as it does a large adsorbed molecule, far too high.", "search_for_reactions": "The sorts of reaction were chosen by rule, from the molecule's groups and the face's sites. Each was searched with the potential PET-MAD (PET-MAD-S 1.6, learned from r²SCAN without spin), with D3(BJ) added, from many conformers at a few sites of each kind, by climbing from half-made bonds and by driving them. DFT followed the likeliest paths of the likeliest sorts, going by their tops and by how firmly their products are held. A product is its own path's, and a lower one may lie at another site. A saddle has a negative curvature in DFT, and was followed down on both sides. No barrier was searched for between the layer and a path's own start. A lower path, or another reaction altogether, may exist.", "warnings": "The optimiser's points go through the program's interface for dynamics, which can warn of a trajectory's energy whenever the search jumps to an unrelated structure. A real change of electronic state at a given structure shows against its single point, and is then listed as a doubt.", "states": "All of these are r²SCAN+rVV10's, unless a key names another method. An atom's number is its place in the cell, and a bonded neighbour is any atom within about 1.3 times the sum of the covalent radii, which at a saddle can be a mere contact. Energies count from the surface before the step, with any arriving gas far away. An imaginary wavenumber is from DFT's curvature along a direction that the optimiser's model gave, so its size is a lower limit. The dipole is the whole cell's, and is positive where its positive end is on top. Lists of vibrations hold the other atoms still, and so can give a smaller imaginary one. Positions are those of the molecule and the atoms that hold it, with the vacuum along +z."}, "known_errors": ["This method's transition states missed our check against measurements: r²SCAN+rVV10 put 18 of 19, mostly of small molecules on silicon and metals, lower against the gas than experiments do, and was off by 0.38 eV on average (76% of their mean size, or 3.7 decades in a rate at 250 °C), and rev-vdW-DF2 by 0.30 eV (59%). A second check judged r²SCAN+rVV10's mean errors by pass marks that we fixed beforehand. Its measurements are mostly of small molecules, and its desorptions mostly of weakly bound ones, near 200 K. The 55 free-energy barriers to desorption from metals were 22% off, mostly too high, which passes, but is no better than guessing one value for all (rev-vdW-DF2 was 30% off, mostly too low, and misses). Without Au and Ag r²SCAN+rVV10's error is 32%, which would miss. The 31 on bare oxides and graphite were 18% off, which passes (rev-vdW-DF2 was 29% off, and misses). The 20 prefactors of desorption were 1.5 decades off, mostly too high, which only just passes, but is no better than guessing one value for all. The 16 free-energy barriers to a first reaction on metals were 26% off, mostly too low, which misses (rev-vdW-DF2 was 26% off, mostly too low, and misses). The 14 free-energy barriers to a layer's decomposition on metals were 51% off, mostly too high, which misses, and is no better than guessing one value for all (rev-vdW-DF2 was 50% off, and misses). The worst was four times too high, in a perfect layer that left its fragments no free site, and 3 more layers gave no value. The 10 chances that a precursor reacts at a collision were 4.2 decades off, too high in 8, which misses, and is no better than guessing one value for all (rev-vdW-DF2 was 4.0 decades off, too high in 8, and misses). About half of those references are our estimates from the dose that saturates a face, whereas the calculation is for its best site. The 12 chances that H₂ or CH₄ reacts at a collision with a metal were 1.6 decades off, too high in 12, which passes (rev-vdW-DF2 was 1.0 decades off, too high in 10, and passes). The 43 full layers' densities were 27% off, which misses. On metals the outcome was right for 42 of 43 molecules that react on heating, and 18 of 27 that leave whole, which misses. Another 5 of its slowest cases hadn't ended. No rate was checked for a precursor of Mo, Ru or Hf, on a native oxide, or for any precursor on a layer.", "Outside the rates, energies are electronic ones, extrapolated to no smearing, with no zero-point, thermal or entropy terms and no spin–orbit coupling. They hold for this slab and coverage, and the slab's size wasn't varied for this case.", "The layer is one small, perfect patch, and its neighbours' rearranging adds noise to every energy. A molecule beside a gap, a step or an earlier loss may go much sooner. One that has made further bonds to the face or to its neighbours, which this layer leaves out, may go much later.", "These are calculated steps on ideal slabs, and no forecast of whether or where a film grows, even where the methods agree. A rule that we built on such steps called 22 of 50 published cases of selective deposition rightly (44%), where always saying “no selectivity” gets 25."], "doubts": ["An acid's layer on a metal may also decompose by C–H scission, which wasn't searched, and so may go far sooner than this.", "Some of these results are doubtful; see the notes after them."], "reactions": [{"sort": "C–O scission", "equation": "C₇H₅O₂* → C₇H₅O* + O*", "reacting_bonds": {"where_the_path's_search_began": "with the C brought to a Ti atom bonded to five N and one O, for the third molecule that was tried", "bonds_to_break": ["C246–O245"], "pairs_that_the_search_drew_together": ["C246–Ti135"]}, "outcome": "One saddle was found on the path.", "values": [{"quantity": "energy of the highest saddle, from the surface before it", "eV": {"r²SCAN+rVV10": 2.73, "optB88-vdW": 2.66, "rev-vdW-DF2": 2.77, "RPBE": 2.92}, "agreement": "The slab's 3 methods with dispersion agree on the sign, and span 0.11 eV, or 4% of r²SCAN+rVV10's value. RPBE, without dispersion, has the same sign as r²SCAN+rVV10."}, {"quantity": "reaction energy with all the products on the surface, from the surface before it", "eV": {"r²SCAN+rVV10": 2.36, "optB88-vdW": 2.3, "rev-vdW-DF2": 2.45, "RPBE": 2.59}, "agreement": "The slab's 3 methods with dispersion agree on the sign, and span 0.15 eV, or 6% of r²SCAN+rVV10's value. RPBE, without dispersion, has the same sign as r²SCAN+rVV10."}], "states": [{"state": "the path's start", "is": "a minimum", "energy_eV": 0.0, "lengths_Å": {"C246–O245": 1.27, "C246–Ti135": 2.98}}, {"state": "the saddle", "is": "a saddle", "energy_eV": 2.73, "lengths_Å": {"C246–O245": 1.95, "C246–Ti135": 2.14}, "imaginary_wavenumber_per_cm": 259, "bonded_neighbours_Å": {"Ti135": "O247 1.95, N141 2.11, N147 2.17, N153 2.18, N152 2.20, N115 2.42, C246 2.14", "O245": "Ti129 1.71", "C246": "O247 1.28, C248 1.48, Ti135 2.14"}, "bader_charges_e": {"Ti135": 1.96, "O245": -0.92, "C246": 0.66}, "work_function_eV": 2.72, "dipole_e_Å": -0.25}, {"state": "the path's end", "is": "a minimum", "energy_eV": 2.36, "lengths_Å": {"C246–O245": 2.92, "C246–Ti135": 2.11}, "bonded_neighbours_Å": {"Ti135": "O247 2.00, C246 2.11, N147 2.12, N141 2.13, N152 2.18, N153 2.21, N115 2.43", "O245": "Ti129 1.64", "C246": "O247 1.25, C248 1.47, Ti135 2.11"}, "bader_charges_e": {"Ti135": 1.96, "O245": -0.94, "C246": 0.6}, "work_function_eV": 2.65, "dipole_e_Å": -0.18, "other_bonds_since_the_reactants": "N109–Ti129 parted"}], "vibrations_at_its_top": {"method": "r²SCAN+rVV10, harmonic, with imaginary wavenumbers written as negative", "moving_atoms": "CO2", "zero_point_energy_less_the_reactants_eV": -0.08, "wavenumbers_per_cm": [1361, 874, 744, 564, 457, 370, 246, 203, -236]}, "positions_Å": {"the saddle": "N115 4.01 5.34 10.27; Ti129 2.68 7.99 12.68; Ti135 4.00 5.35 12.69; N141 5.96 4.67 12.34; N147 1.98 6.00 12.23; N152 3.33 3.29 12.29; N153 4.72 7.37 12.30; O245 2.77 7.58 14.33; C246 3.75 5.95 14.73; O247 3.14 4.88 14.38; C248 3.83 6.12 16.20", "the path's end": "N115 4.01 5.35 10.28; Ti129 2.68 8.03 12.78; Ti135 3.98 5.31 12.71; N141 5.97 4.66 12.33; N147 2.01 5.98 12.33; N152 3.31 3.29 12.26; N153 4.72 7.36 12.34; O245 2.55 8.17 14.40; C246 3.90 5.62 14.80; O247 3.75 4.42 14.48; C248 3.83 5.94 16.23"}}], "rates": {"about": "Rates are by transition-state theory, from each named method's energies on r²SCAN+rVV10's structures, with a value for each temperature. The spread is the range of the methods' logarithms. rev-vdW-DF2 and optB88-vdW are close kin, so their agreement shows little. Gases are ideal, with their translation, rigid rotation, symmetry number and spin. Calculated vibrations are r²SCAN+rVV10's harmonic ones, of the whole molecule and of the surface's light atoms that it engages. A small imaginary one counts as real, and any under 50 cm⁻¹ is raised to that. Estimated vibrations come from a rule of ours, which turns a gas's rigid motions into soft vibrations and is fitted to calculated ones, so their prefactors are only typical ones. On 919 calculated states, most of them outside that fit, it misses the free energy's thermal part by 12% on average (about 13-fold in a rate at 280 °C), and by far more with bulky ligands, so it's shifted to match a like calculated state where there is one. “At once” marks a constant over kT/h, about 10¹³ s⁻¹, where this theory fails and no spread is given. A reaction's rate is how fast an unreacted site is converted for good, if that were its only reaction. A product can fall back until its by-product leaves, or until a further step uses it up, which is assumed to take a second. Only the time that a site spends unreacted is counted, so a rate can exceed that step's. Tunnelling, other conformers and a weakly bound molecule's free gliding are left out, so the spread isn't the whole error. These are single steps on an ideal face, and not rates of growth.", "celsius": [150, 250, 350, 450], "reactions": [{"equation": "C₇H₅O₂* → C₇H₅O* + O*", "note": "By r²SCAN+rVV10 at 150 °C its product mostly falls back, so its rate rests on the assumed further step, and would be higher if that is quicker, as when its parts move apart on the metal or one of them desorbs.", "vibrations": "calculated and estimated", "over_its_transition_state": {"log10_prefactor_per_second_at_250_C": 13.2, "arrhenius_activation_energy_eV_at_250_C": {"r²SCAN+rVV10": 2.68, "rev-vdW-DF2": 2.72, "optB88-vdW": 2.61}, "log10_rate_constant_per_second": {"r²SCAN+rVV10": [-18.7, -12.6, -8.4, -5.4], "rev-vdW-DF2": [-19.1, -13.0, -8.8, -5.7], "optB88-vdW": [-17.8, -11.9, -7.9, -4.9], "spread": [1.3, 1.1, 0.9, 0.8]}}, "log10_reverse_rate_constant_per_second": {"r²SCAN+rVV10": [8.6, 9.5, 10.2, 10.7], "rev-vdW-DF2": [9.2, 10.0, 10.6, 11.0], "optB88-vdW": [8.7, 9.6, 10.2, 10.7], "spread": [0.6, 0.5, 0.4, 0.3]}, "log10_rate_of_first_reaching_its_product_per_site_per_second": {"r²SCAN+rVV10": [-18.7, -12.6, -8.4, -5.4], "rev-vdW-DF2": [-19.1, -13.0, -8.8, -5.7], "optB88-vdW": [-17.8, -11.9, -7.9, -4.9], "spread": [1.3, 1.1, 0.9, 0.8]}, "log10_rate_per_site_per_second": {"r²SCAN+rVV10": [-27.3, -22.1, -18.6, -16.1], "rev-vdW-DF2": [-28.3, -23.0, -19.3, -16.7], "optB88-vdW": [-26.5, -21.5, -18.1, -15.6], "spread": [1.8, 1.5, 1.2, 1.1]}}]}, "notes_on_the_results": {"doubts": ["In C₇H₅O₂* → C₇H₅O* + O* nothing was followed to the gas. Its products lie where the path ended, which may be far above their lowest places. So the molecule may decompose nearly as fast as it crosses that top."]}, "run_times": ["r²SCAN+rVV10 relaxation, with the learned potential PET-MAD choosing the steps (300 atoms): 183 s on 32 vCPUs (AMD EPYC).", "r²SCAN+rVV10 single point, with a search for lower electronic states, 4 runs (300 atoms): 635 to 816 s each on 32 vCPUs (AMD EPYC, Intel Xeon).", "search for the step's paths with the learned potential PET-MAD and D3(BJ) (300 atoms): 5,905 s on 32 vCPUs (Intel Xeon).", "r²SCAN+rVV10 search for saddles and their ends in the DFT code, with the learned potential PET-MAD choosing the steps (300 atoms): 3,689 s on 32 vCPUs (AMD EPYC).", "rev-vdW-DF2 single point, with a search for lower electronic states (300 atoms): 245 s on 32 vCPUs (AMD EPYC).", "optB88-vdW single point, with a search for lower electronic states (300 atoms): 346 s on 32 vCPUs (AMD EPYC).", "RPBE single point, with a search for lower electronic states (300 atoms): 371 s on 32 vCPUs (Intel Xeon).", "rev-vdW-DF2 single points on 2 structures in the DFT code, with a search for lower electronic states (300 atoms): 770 s on 32 vCPUs (Intel Xeon).", "optB88-vdW single points on 2 structures in the DFT code, with a search for lower electronic states (300 atoms): 1,039 s on 32 vCPUs (Intel Xeon).", "RPBE single points on 2 structures in the DFT code, with a search for lower electronic states (300 atoms): 743 s on 32 vCPUs (AMD EPYC).", "r²SCAN+rVV10 force constants by finite differences in the DFT code, 2 runs (300 atoms): 1,442 to 2,309 s each on 32 vCPUs (Intel Xeon)."]}